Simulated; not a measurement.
{"formula": "Ca4Au3Sn", "space_group": "R-3m", "property": "optical response and colour of a metal", "method": {"name": "r²SCAN", "program": "dft", "known_error": "In our tests on 21 metals, its reflectance near 633 nm missed the measured one by 4 percentage points in the median, but by 19 to 28 in copper, TiN and AuAl₂, and in an earlier test by 38 in VN."}, "notes": ["The spectrum is that of independent particles, without local fields or spin–orbit coupling. The free electrons' damping isn't calculated, but taken as 0.1 eV. The transitions between bands are smeared by 0.1 eV, and their lifetimes, which would smooth peaks and dips, are left out.", "A reflectance is a flat surface's at normal incidence, and the colour is that of its mirror reflection in daylight. They and ε are means over polarisations. The film is free-standing and has that mean ε, and the sunlight is AM1.5G. The sphere is far smaller than the wavelength, and a value for a range is a mean over photon energy. The dip is the lowest clear local minimum from 390 to 750 nm, and its place is only rough.", "r²SCAN puts the filled d bands of Au too high, so any transitions from them begin too low, in a true metal by some tenths of an eV.", "The lowest plasmon is taken as the first energy at which ε₁ rises through zero with an ε₂ under 2, or under 5 if that zero is sharp. The strongest peak of energy loss can lie far higher. Over 8 eV ε₁ often grazes zero, so the plasmon can be many eV wide, and another zero could have counted. Its energy hasn't been tested against measurement."], "values": {"unscreened_plasma_energy_of_free_electrons_eV": 4.54, "polarisation_of_plasmon_and_onset": "none, as they are those of the mean ε", "lowest_plasmon_eV": 11.39, "interband_onset_eV": null, "reflectance_percent": {"450 nm": 42, "550 nm": 68, "633 nm": 74, "650 nm": 75}, "permittivity_at_633_nm": {"ε1": -12, "ε2": 8.3}, "dip_in_reflectance": {"wavelength_nm": 390, "reflectance_percent": 29}, "interband_ε2": {"0.5 eV": 28, "0.75 eV": 21, "1 eV": 47, "1.25 eV": 46, "1.5 eV": 19, "2 eV": 7.5, "3 eV": 4.5, "5 eV": 4.8}, "plasmonic_quality_−ε1/ε2_at_633_nm": 1.4, "colour_CIELAB": {"L*": 86, "a*": -3, "b*": 23, "C*": 23}, "sunlight_absorbed_by_an_opaque_piece_percent": 33, "daylight_through_a_10_nm_film_percent": 49, "width_of_hyperbolic_range_eV": 0.0, "absorption_of_a_small_sphere_in_water_um2_per_um3": {"400 to 700 nm": 39, "700 to 1350 nm": 3.4}, "mean_interband_ε2_from_800_to_2500_nm": 34}, "structure": {"cell": {"a": 5.164, "c": 25.6}, "sites": [["Ca", "6c", 0, 0, 0.1212], ["Ca", "6c", 0, 0, 0.3722], ["Au", "3a", 0, 0, 0], ["Au", "6c", 0, 0, 0.25], ["Sn", "3b", 0, 0, 0.5]], "relaxed_in": "r²SCAN", "starting_structure": "a calculated one from the Alexandria database"}, "ground_state": {"method": "r²SCAN", "program": "dft", "energy_above_hull_meV_per_atom": 22, "magnetic_order": "none"}, "notes_on_the_results": {"notes": ["The free electrons' plasma energy is 4.54 eV (4.5 across c and 4.6 along c). The mean ε₁ first rises through zero at 0.82 eV, but with an ε₂ of 27 that is too damped to count as a plasmon. The lowest zero that is sharp, or has little loss, is the plasmon at 11.39 eV. By axis, the lowest plasmons are: 4.60 eV (a zero at 0.81 eV is too damped) across c and none under 8 eV (a zero at 0.84 eV is too damped) along c.", "Up to 8 eV, the mean ε₂ of the transitions between bands has local peaks of 64 at 1.1 eV, 7.2 at 3.5 eV, 4.8 at 5.4 eV and 4.6 at 7.2 eV. It is already over 1 at 0.3 eV, the lowest energy that is looked at, so no onset is given. A clear window, in which it stays under 1 just above the plasmon, is looked for only where the plasmon lies under 5 eV.", "At 633 nm, depending on the polarisation, it reflects 76% across c and 72% along c, a contrast of 4 points.", "Between 0.5 and 5 eV, a small sphere of it in water absorbs with its most prominent peak at 2.67 eV, where its cross-section for each volume is 72 μm² per μm³ and ε is −3.0 + 3.6i. The sphere's plasmon needs ε₁ near −3.5 and a small ε₂.", "From 2.94 eV to 3.12 eV, ε₁ is negative for one polarisation and positive for another, and that is the widest of several such stretches. But to count as hyperbolic it has to be larger in size than ε₂ in both, and no such range is 0.05 eV wide. Within that stretch it comes nearest at 2.98 eV, where ε is −0.67 + 4.9i across c and 0.51 + 3.8i along c."]}, "run_times": {"this_property": ["r²SCAN single point with independent-particle optics (8 atoms, 338 k-points, 169-point k-mesh for the optics, 132 bands, k·p interpolation between the k-points): 72 s on 4 vCPUs (AMD EPYC)."]}}